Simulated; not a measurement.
{"material": "amorphous Ge₄₈Sb₁₄Te₃₈", "nominal_atomic_percent": {"Ge": 48.0, "Sb": 14.0, "Te": 38.0}, "how_its_cells_were_made": "A learned potential (a NEP) cooled 6 melts of about 100 atoms (starting temperature 1200 K) at 0.7 K/ps, under 0.3 GPa, and another, PET-MAD, annealed them. VASP, in r²SCAN+rVV10 without spin, then relaxed each glass's atoms and volume at 0 K. The melts were cooled under a load, which was chosen to bring six trial glasses near their measured densities. So fast a quench leaves more disorder than a real glass has, and the composition may really crystallise or unmix.", "cell": "Number 6 of 6. One cell's values scatter about the glass's.", "atoms_in_the_cell": {"Ge": 48, "Sb": 14, "Te": 38}, "structure": {"method": "A learned potential's quench, last relaxed in r²SCAN+rVV10 by our DFT code.", "cubic_cell_side_angstrom": 14.439, "positions_angstrom": {"Ge": [[2.65, 11.54, 4.65], [13.18, 10.41, 3.96], [10.2, 12.3, 7.6], [1.83, 13.09, 6.32], [10.08, 2.15, 12.93], [12.23, 11.75, 5.94], [2.06, 3.61, 8.04], [3.65, 0.34, 6.51], [5.54, 4.94, 7.4], [10.6, 14.33, 12.03], [5.06, 4.57, 9.84], [3.51, 2.25, 2.58], [7.26, 3.28, 6.79], [11.47, 0.68, 9.77], [2.48, 7.9, 3.06], [12.09, 13.7, 1.4], [3.92, 2.3, 5.01], [8.09, 6.06, 9.2], [7.08, 1.26, 8.2], [2.05, 5.77, 4.36], [6.05, 5.74, 11.9], [9.38, 6.33, 13.36], [9.67, 3.97, 6.73], [1.76, 5.2, 11.9], [9.4, 0.17, 8.4], [13.6, 0.51, 8.29], [6.0, 13.51, 2.56], [2.83, 9.42, 11.94], [11.57, 4.98, 8.19], [7.75, 6.74, 4.02], [9.34, 0.82, 4.05], [2.4, 7.27, 13.14], [3.6, 12.76, 2.68], [3.35, 4.42, 6.1], [10.9, 7.54, 5.98], [6.05, 11.63, 7.23], [5.87, 9.32, 1.46], [3.16, 1.47, 8.66], [9.85, 9.7, 2.07], [6.99, 0.26, 4.49], [9.46, 2.85, 2.46], [6.31, 2.56, 4.66], [4.26, 11.05, 13.24], [6.02, 14.03, 6.63], [4.48, 10.29, 5.77], [12.98, 6.46, 13.55], [1.34, 12.75, 13.93], [12.12, 2.83, 14.27]], "Sb": [[9.12, 11.12, 11.27], [13.81, 13.95, 5.63], [0.6, 7.4, 0.62], [2.68, 5.71, 9.54], [13.38, 6.73, 6.82], [1.06, 9.4, 4.83], [13.5, 9.81, 0.03], [0.34, 2.24, 14.33], [1.61, 11.67, 8.6], [6.98, 4.08, 2.67], [4.5, 9.05, 9.82], [6.32, 0.19, 0.11], [5.27, 1.88, 10.28], [5.3, 2.88, 0.68]], "Te": [[6.7, 7.26, 7.18], [4.9, 8.19, 4.2], [10.79, 3.25, 10.29], [14.19, 12.41, 2.65], [11.5, 8.54, 12.86], [7.74, 4.07, 13.07], [6.84, 11.17, 3.32], [11.3, 5.17, 0.75], [8.15, 13.75, 11.03], [10.71, 1.58, 6.2], [10.45, 12.96, 3.49], [3.17, 10.62, 1.16], [3.54, 13.47, 12.52], [13.66, 5.07, 11.44], [4.75, 6.64, 14.05], [6.77, 10.88, 13.7], [13.63, 10.26, 7.69], [4.78, 11.87, 9.53], [12.19, 8.39, 2.58], [0.52, 10.75, 12.01], [13.92, 5.29, 4.54], [2.7, 2.88, 12.62], [2.8, 9.03, 7.55], [10.39, 7.39, 8.67], [8.28, 7.56, 1.26], [1.24, 0.12, 9.93], [7.56, 7.76, 11.26], [14.08, 2.93, 7.32], [8.27, 10.51, 8.04], [10.64, 12.09, 13.55], [11.57, 11.69, 9.81], [12.58, 1.79, 2.28], [2.18, 4.43, 2.09], [9.0, 0.86, 0.69], [1.95, 0.27, 1.85], [13.8, 14.41, 13.04], [9.19, 9.29, 4.69], [10.17, 5.39, 4.53]]}}, "density": {"method": "The volume that VASP's r²SCAN+rVV10 gave after the learned potential's quench.", "known_error": "It was about 4% under the measured density in 32 chalcogenide glasses and films.", "g_per_cm3": 5.54}, "thermal_conductivity": {"method": "Calculated by the harmonic theory of Allen and Feldman, in r²SCAN+rVV10 without spin, by our plane-wave PAW DFT code. That relaxed the cell's atoms again at its volume, to 0.003 eV/Å, and found its force constants by perturbation theory, at 300 eV and Γ. They were interpolated to 4×4×4 wavevectors. The long-ranged forces of the Born charges are left out in this cell, where the filled and empty levels at that k-point, which may be a defect's, lie within 0.5 eV, and the levels there are smeared by 0.05 eV. A mode's diffusivity sums its couplings to the others by the heat flux, and we gave that sum's delta function a Gaussian's standard deviation of 0.34 meV, which is four spacings of the lower half of the modes. The modes have Bose–Einstein statistics, and the structure is frozen at every temperature. Anharmonicity, the long free paths of sound waves, any electrons' heat and a film's interfaces are left out.", "known_error": "It usually reads low, and it failed its check on changes. For about 35 chalcogenide glasses and films at room temperature, it gave a median of about 0.75 of the measured value, and 0.6 to 1.15 for eight in ten. Most bulk selenides read about 0.7, as did Ge₂Sb₂Te₅, the best-measured film, while one laboratory's films and two Te-rich glasses mostly read high. It followed the changes among bulk Ge–Ga–Se glasses, but among like tellurides it did worse than assuming none. Other temperatures are unchecked, and many such glasses soften or crystallise below 600 K.", "at_300_k_w_per_m_k": 0.165, "along_x_y_and_z_at_300_k_w_per_m_k": [0.18, 0.152, 0.164], "by_temperature_w_per_m_k": {"100 K": 0.153, "150 K": 0.16, "200 K": 0.163, "250 K": 0.165, "300 K": 0.165, "400 K": 0.166, "500 K": 0.167, "600 K": 0.167}}, "run_times": ["r²SCAN+rVV10 relaxation, perturbation theory and Allen–Feldman sums in our DFT code (100 atoms): 909 s on 16 vCPUs (AMD EPYC)."]}